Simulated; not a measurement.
{"formula": "In3Ta3O6(BO3)2", "space_group": "P-62m", "property": "Raman spectrum", "method": {"name": "harmonic modes at Γ, from force constants, Born charges and Raman tensors by perturbation theory in r²SCAN, with Placzek's formula for a powder's areas at 532 nm and 300 K, off resonance", "program": "The DFT code, with our own scripts for the modes, their symmetries and their areas", "known_error": "In our tests on 40 insulators, half of 110 measured Raman lines were met within 1.4%, and nine in ten within 7%; none of those crystals had an imaginary mode at Γ."}, "notes": ["Strongest means of largest area. Widths aren't calculated, and a narrow line may stand taller.", "Only a few kinds of bond are examined in naming a mode's motion, so it may also stretch others.", "Stability away from Γ wasn't calculated.", "The values leave out spin–orbit coupling.", "The remaining notes are on the crystal's structure and ground state.", "The gap in r²SCAN is typically 20 to 30% too narrow, by our tests."], "caution": "Some of these results are doubtful; see the notes after them.", "values": {"lines_allowed_by_symmetry": 25, "strongest_line_cm-1": null, "strongest_line_percent_of_area": null, "strongest_line_efficiency_1e-9_per_cm_per_sr": null, "total_efficiency_1e-9_per_cm_per_sr": null, "lines": [{"frequency_cm-1": 30, "symmetry": "E″", "area_percent_of_strongest": null, "kinetic_energy_and_motion": "Ta 93%"}, {"frequency_cm-1": 40, "symmetry": "E″", "area_percent_of_strongest": null, "kinetic_energy_and_motion": "In 93%"}, {"frequency_cm-1": 47, "symmetry": "A1′", "area_percent_of_strongest": null, "kinetic_energy_and_motion": "In 96%"}, {"frequency_cm-1": 57, "symmetry": "E′", "area_percent_of_strongest": null, "kinetic_energy_and_motion": "In 79%, O 17%"}, {"frequency_cm-1": 67, "symmetry": "E′", "area_percent_of_strongest": null, "kinetic_energy_and_motion": "In 82%"}, {"frequency_cm-1": 132, "symmetry": "E″", "area_percent_of_strongest": null, "kinetic_energy_and_motion": "O 100%; turns BO₃ groups"}, {"frequency_cm-1": 141, "symmetry": "E′", "area_percent_of_strongest": null, "kinetic_energy_and_motion": "Ta 62%, O 35%"}, {"frequency_cm-1": 194, "symmetry": "A1′", "area_percent_of_strongest": null, "kinetic_energy_and_motion": "Ta 51%, O 49%"}, {"frequency_cm-1": 208, "symmetry": "E″", "area_percent_of_strongest": null, "kinetic_energy_and_motion": "O 100%; turns BO₃ groups"}, {"frequency_cm-1": 213, "symmetry": "E′", "area_percent_of_strongest": null, "kinetic_energy_and_motion": "O 69%, Ta 24%"}, {"frequency_cm-1": 226, "symmetry": "A1′", "area_percent_of_strongest": null, "kinetic_energy_and_motion": "O 88%; turns BO₃ groups"}, {"frequency_cm-1": 257, "symmetry": "E″", "area_percent_of_strongest": null, "kinetic_energy_and_motion": "O 100%"}, {"frequency_cm-1": 270, "symmetry": "E′", "area_percent_of_strongest": null, "kinetic_energy_and_motion": "O 85%"}, {"frequency_cm-1": 280, "symmetry": "E′", "area_percent_of_strongest": null, "kinetic_energy_and_motion": "O 73%, Ta 25%"}, {"frequency_cm-1": 295, "symmetry": "E′", "area_percent_of_strongest": null, "kinetic_energy_and_motion": "O 95%"}, {"frequency_cm-1": 315, "symmetry": "A1′", "area_percent_of_strongest": null, "kinetic_energy_and_motion": "O 64%, Ta 34%"}, {"frequency_cm-1": 371, "symmetry": "E′", "area_percent_of_strongest": null, "kinetic_energy_and_motion": "O 87%"}, {"frequency_cm-1": 434, "symmetry": "A1′", "area_percent_of_strongest": null, "kinetic_energy_and_motion": "O 99%"}, {"frequency_cm-1": 471, "symmetry": "E″", "area_percent_of_strongest": null, "kinetic_energy_and_motion": "O 100%; stretches Ta–O"}, {"frequency_cm-1": 599, "symmetry": "E′", "area_percent_of_strongest": null, "kinetic_energy_and_motion": "O 87%; bends BO₃ groups"}, {"frequency_cm-1": 628, "symmetry": "E′", "area_percent_of_strongest": null, "kinetic_energy_and_motion": "O 85%; bends BO₃ groups"}, {"frequency_cm-1": 771, "symmetry": "E′", "area_percent_of_strongest": null, "kinetic_energy_and_motion": "O 85%; stretches Ta–O"}, {"frequency_cm-1": 1056, "symmetry": "A1′", "area_percent_of_strongest": null, "kinetic_energy_and_motion": "O 100%; stretches B–O symmetrically"}, {"frequency_cm-1": 1200, "symmetry": "E′", "area_percent_of_strongest": null, "kinetic_energy_and_motion": "B 74%, O 26%; stretches B–O antisymmetrically"}, {"frequency_cm-1": 1274, "symmetry": "E′", "area_percent_of_strongest": null, "kinetic_energy_and_motion": "B 64%, O 36%; stretches B–O antisymmetrically"}], "optical_modes_by_where_symmetry_allows_them": {"Raman": "6A1′ + 6E″", "infrared": "5A2″", "Raman and infrared": "13E′", "neither Raman nor infrared": "2A1″ + 6A2′"}, "mean_electronic_permittivity": 5.37}, "structure": {"cell": {"a": 8.85, "c": 3.94}, "sites": [["In", "3f", 0.393, 0, 0], ["Ta", "3g", 0.7522, 0, 0.5], ["B", "2d", "1/3", "2/3", 0.5], ["O", "3f", 0.7414, 0, 0], ["O", "3g", 0.1772, 0, 0.5], ["O", "6k", 0.1917, 0.6909, 0.5]], "relaxed_in": "r²SCAN", "starting_structure": "a calculated one from the Open Quantum Materials Database"}, "ground_state": {"method": "r²SCAN", "program": "dft", "energy_above_hull_meV_per_atom": 117, "magnetic_order": "none"}, "notes_on_the_results": {"notes": ["Its lines under 50 cm⁻¹ aren't counted among the strongest, in the shares or in the efficiencies. They lie close to the laser's own line, and their areas go nearly as the inverse square of an unsure frequency. As calculated, and in percent of the strongest line above 50 cm⁻¹, those areas are 506 at 30, 37 at 40 and 7 at 47 cm⁻¹.", "By the unsettled areas, the line of largest area above 50 cm⁻¹, at 371 cm⁻¹ and of symmetry E′, has an efficiency of 134 × 10⁻⁹ per cm and steradian, and 19% of the area of all the transverse lines above 50 cm⁻¹. Together, they have 693 × 10⁻⁹ per cm and steradian.", "The line at 471 cm⁻¹ is 76% as strong as the strongest, so the calculation's error could make them change places.", "No strongest line or area counts as a value, since the structure is unstable as calculated.", "For the three strongest lines above 50 cm⁻¹ by the unsettled areas, the sites with at least 15% of the kinetic energy are: O3 (38%) and O2 (35%) in the E′ line at 371 cm⁻¹; O1 (85%) in the E″ line at 471 cm⁻¹; O1 (62%) and O3 (17%) in the E′ line at 270 cm⁻¹. An element's sites are numbered in the structure's order.", "With a least direct gap of only 1.84 eV in r²SCAN, the Raman strengths are rough, and in our test a gap of 1.2 eV gave ZnO the wrong strongest line. They grow fast as a gap narrows, so any error in the gap shows in them, and a laser of 2.33 eV that is near the real gap, or above it, gives other strengths, by resonance.", "An imaginary frequency means that in r²SCAN the crystal would distort along that vibration. Moving the atoms along the vibration at 70i cm⁻¹ would lower the space group to P31m.", "Polar modes are given at their transverse frequencies, with only the Raman area that is scattered within about 15 cm⁻¹ of those. Their longitudinal and oblique waves scatter at other frequencies, up to 1333 cm⁻¹, and are left out of the lines, the total and the shares.", "An imaginary mode, A2″ at 70i cm⁻¹, isn't Raman-active, and so isn't among the lines."]}, "run_times": {"this_property": ["r²SCAN DFPT Γ-point phonons, permittivity and Born charges with their ground state (20 atoms, 63 k-points, further k-points of its own for the field's response): 1.9 min on 16 vCPUs (Intel Xeon).", "r²SCAN DFPT Raman tensors and χ⁽²⁾ with their ground state (20 atoms, 54 k-points, 128-point k-mesh for the density and further k-points of its own for the field's response): 78 s on 16 vCPUs (AMD EPYC).", "Together these used 51 vCPU-minutes."]}}